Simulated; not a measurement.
{"formula": "Cu2GaAlTe4", "space_group": "I-4", "property": "point defect", "of": {"defect": "Mg on Cu's site", "site": ["Cu", "2a", 0, 0, 0]}, "method": {"name": "r²SCAN+rVV10 supercell at one k-point, searched from several starting structures in PBEsol, corrected for its size, and set against HSE06's band edges", "program": "VASP 6.6.1, with our DFT code for the band edges and the permittivity, and pydefect 0.10.1 for the correction", "known_error": "Twenty donors' levels were 0.15 eV from measured ones on average, but the seven deeper than 0.1 eV were 0.4 off and the worst 1.4; formation energies were 0.5 eV off for Schottky and Frenkel pairs, nearly all in halides, and a like calculation of neutral oxygen vacancies was 0.8 eV off."}, "notes": ["Only the nearest neighbours are listed, so longer bonds may be left out.", "The remaining notes are on the crystal's structure and ground state.", "r²SCAN+rVV10 puts Cu's and Ag's filled d levels too high, so such a compound's gap is typically 0.6 to 1.1 eV too narrow, and can close.", "With spin–orbit coupling a gap in r²SCAN+rVV10 is usually too narrow, so it needn't be nearer the real one than the gap without."], "caution": "Some of these results are doubtful; see the notes after them.", "structure": {"cell": {"a": 6.009, "c": 11.95}, "sites": [["Cu", "2a", 0, 0, 0], ["Cu", "2c", 0, 0.5, 0.25], ["Ga", "2b", 0, 0, 0.5], ["Al", "2d", 0, 0.5, 0.75], ["Te", "8g", 0.2395, 0.2497, 0.1253]], "relaxed_in": "r²SCAN+rVV10", "starting_structure": "a calculated one from the Open Quantum Materials Database"}, "values": {"stable_charges": null, "transition_levels": null, "formation_energy_with_fermi_level_at_valence_band_top_eV": null, "formation_energy_with_fermi_level_in_mid_gap_eV": null}, "ground_state": {"method": "r²SCAN+rVV10", "program": "our DFT code", "energy_above_hull_meV_per_atom": 1, "magnetic_order": "none"}, "notes_on_the_results": {"notes": ["Charges from +1 to −1 were calculated, in a supercell of 48 atoms whose images lie 11.2 Å apart. There, at one mean-value k-point, away from Γ, VASP relaxed eight defect structures with PBEsol, and then, with r²SCAN+rVV10, the best at each charge that the defect held. A relaxation stops, often at its first step in the second functional, once it is predicted to gain under 4 meV more in the first or 8 meV in the second, and that gain is counted. One that runs out of steps may have up to 50 meV left. The size correction (after Kumagai and Oba) uses a static permittivity of 11.4 to 12.0 by axis. Of two sites it is on the one that is lowest at a charge of +1, by 0.01 eV in PBEsol. Its other charges were started only there, and on another site its levels may differ.", "The band edges are HSE06's, by our DFT code, 1.6 eV apart. Aligned by the mean electrostatic potential, HSE06's valence-band top lies 0.43 eV below r²SCAN+rVV10's, and its conduction-band bottom 0.18 eV above r²SCAN+rVV10's, whose gap is 0.98 eV with the supercell's settings. These values leave out spin–orbit coupling, which narrows the ground state's gap by 0.16 eV. Unless it is said below, a deep level stays put while those edges move, so its depth changes by that edge's shift.", "The defect's levels aren't settled, since at a charge of −1 the whole cell rearranged. Started from the same rearrangement, the perfect supercell gains nothing that matters in PBEsol, so the rearrangement is the defect's own, and reaches too far for this cell.", "The study goes on without counting those runs of the defect, so none of the numbers below is settled. That leaves no calculated state at a charge of −1, though one there may be stable. It may lie far lower, so any formation energy below may be far too high, and any charge beyond those that were calculated is a guess. As the Fermi level rises through the gap, the defect's charge goes from +1 to 0. (+1/0) is shallow: no deeper state of its electron was found, and a hydrogen-like model with a calculated band mass of 0.25 free-electron masses binds it by roughly 0.025 eV.", "At a charge of +1, it has 4 Te at 2.73 Å, where Cu had 4 Te at 2.56 Å.", "Formation energy, not settled: 0.81 eV with the Fermi level in mid-gap (0.01 eV at the valence-band top and 1.57 eV at the conduction-band bottom), under the conditions of growth that favour the defect most, with chemical potentials, counted from the elements at 0 K, of −1.65 eV for Mg and −0.01 eV for Cu, in equilibrium with solid CuGaTe₂ from the Materials Project, solid Cu₁₀Al₃ (structure by analogy), solid MgTe from the Materials Project and solid MgAl₂Te₄ (structure by analogy).", "At a charge of −1 at least one starting structure didn't settle, or rearranged the whole cell, and is left out.", "These further numbers aren't settled. A state at a charge of −1 isn't counted, since the whole cell rearranged. If it is counted, then by r²SCAN+rVV10's own states, at +1 and −1, (+1/−1) lies 0.22 eV below the conduction-band bottom."]}, "run_times": {"this_property": ["Our DFT code, r²SCAN single point, 2 runs (8 atoms): 13 s (4×4×4 k-mesh) and 22 s (200 k-points) on 4 vCPUs.", "Our DFT code, r²SCAN single point with band energies, 3 runs (8 atoms): from 12 s (5×5×5 k-mesh, bands at 4 k-points) to 27 s (4×4×4 k-mesh, bands at 62 k-points) on 4 vCPUs (AMD EPYC), summing to 55 s.", "Our DFT code, HSE06 single point with band energies (8 atoms, 75 k-points, bands at 4 k-points): 96 s on 16 vCPUs (AMD EPYC).", "Our DFT code, r²SCAN DFPT Γ-point phonons, permittivity and Born charges with their ground state (8 atoms, 5×5×5 k-mesh, 8×8×8 k-mesh for the density and further k-points of its own for the field's response): 89 s on 16 vCPUs (AMD EPYC).", "pydefect, finite-size charge corrections, 12 runs: 2 to 3 s each on 4 vCPUs, summing to 27 s.", "Its runs, timed or not, include those on the perfect crystal, and any on an element, but not those behind its hull of competing phases."]}}